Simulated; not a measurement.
{"formula": "Cs4La3YS8", "space_group": "R-3m", "property": "refractive index and optical absorption", "method": {"name": "r²SCAN+rVV10 by independent particles, moved to HSE06's gap, without excitons, local fields, phonons or spin–orbit coupling", "program": "dft", "known_error": "In our tests on 54 crystals with direct gaps over 1.2 eV, it missed the refractive index measured below the gap by 3% on average, while Abbe numbers were about a quarter too high, and absorption near the edge was often only half the measured."}, "notes": ["r²SCAN+rVV10 misplaces the f levels of La, so the transitions from or to them are unreliable.", "The onsets share the error of HSE06's gap. In our tests on 150 semiconductors to which it gave 1 to 4 eV, HSE06 missed the measured gap by 0.3 eV on average, and was up to about 1 eV too narrow in ionic ones.", "The remaining notes are on the crystal's structure and ground state.", "The gap in r²SCAN+rVV10 is typically 20 to 30% too narrow, by our tests."], "caution": "Some of these results are doubtful; see the notes after them.", "values": {"refractive_index_at_long_wavelengths": 2.15, "electronic_permittivity": 4.61, "refractive_index_at_589_nm": 2.25, "refractive_index_at_589_nm_by_polarisation": {"across c": 2.28, "along c": 2.19}, "birefringence_at_long_wavelengths": 0.071, "birefringence_at_589_nm": 0.089, "abbe_number": 15, "onset_of_direct_absorption_at_1_per_μm_eV": 3.42, "onset_above_band_gap_eV": 0.19, "onset_of_direct_absorption_at_10_per_μm_eV": 3.7, "direct_absorption_at_589_nm_per_μm": 0, "efficiency_of_an_ideal_solar_cell_0.5_μm_thick_by_direct_absorption_percent": 1.6}, "structure": {"cell": {"a": 8.497, "c": 24.099}, "sites": [["Cs", "3a", 0, 0, 0], ["Cs", "9e", 0.5, 0, 0], ["La", "9d", 0.5, 0, 0.5], ["Y", "3b", 0, 0, 0.5], ["S", "6c", 0, 0, 0.2303], ["S", "18h", 0.161, 0.839, 0.5622]], "relaxed_in": "r²SCAN+rVV10", "starting_structure": "a calculated one from the Alexandria database"}, "ground_state": {"method": "r²SCAN+rVV10", "program": "dft", "energy_above_hull_meV_per_atom": 10, "magnetic_order": "none"}, "notes_on_the_results": {"notes": ["Every transition is moved up by 0.57 eV, which makes the least direct gap 3.22 eV, as in HSE06. That is also its band gap. The calculated cell is nearly 4 copies of a smaller one, whose bands it folds together, so the least direct gap here may be an indirect gap of that smaller cell.", "The transition across r²SCAN+rVV10's least direct gap, at Γ in this cell's folded zone, is forbidden or nearly so: its Kane energy 2|p|²/m is under 0.01 eV. The first transition at that point whose mean Kane energy is 1 eV or more lies 0.18 eV higher.", "The polarisations' onsets lie close together: their spread, from where one reaches 1 per μm to where all do, is 0.01 eV.", "Up to 10 eV, the mean ε₂, smoothed by 0.1 eV, has peaks of 5.2 at 5.1 eV and 8.5 at 7.7 eV.", "Spin–orbit coupling, which is left out, narrows the band gap by 0.05 eV, and may move the onsets by as much."]}, "run_times": {"this_property": ["HSE06 single point with band energies (16 atoms, 25 k-points, bands at 4 k-points): 37 s on 16 vCPUs (Intel Xeon).", "r²SCAN+rVV10 single point with independent-particle optics (16 atoms, 50 k-points, 193 bands, k·p interpolation between the k-points): 70 s on 4 vCPUs (Intel Xeon).", "r²SCAN+rVV10 single point with independent-particle optics (16 atoms, 50 k-points, 1 k-point for the optics, 78 empty bands): 34 s on 4 vCPUs (Intel Xeon).", "Together these used 17 vCPU-minutes."]}}